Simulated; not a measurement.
{"material": "amorphous B₄₃Al₃₂Si₂₅ oxide", "nominal_atomic_percent": {"Al": 12.19, "B": 16.38, "O": 61.9, "Si": 9.52}, "how_its_cells_were_made": "The learned potential PET-MAD-S 1.6 cooled 6 melts of about 98 atoms (starting temperature 3800 to 4300 K) at 100 to 120 K/ps, with its pressure corrected to DFT's, to 45% of their starting temperature, and then to 300 K in a few ps. VASP, in r²SCAN+rVV10 without spin, then relaxed each glass's atoms and volume at 0 K. Springs kept the hot anions from pairing. So fast a quench leaves more disorder than a real glass has, and the composition may really crystallise or unmix.", "cell": "Number 6 of 6. One cell's values scatter about the glass's.", "atoms_in_the_cell": {"Al": 12, "B": 16, "O": 60, "Si": 9}, "structure": {"method": "A learned potential's quench, last relaxed in r²SCAN+rVV10 by our DFT code.", "cubic_cell_side_angstrom": 10.709, "positions_angstrom": {"Al": [[1.37, 8.08, 4.13], [0.5, 9.09, 9.27], [4.2, 6.54, 0.57], [7.81, 1.22, 0.97], [4.68, 5.37, 3.39], [5.48, 3.12, 10.27], [1.54, 7.66, 0.74], [9.01, 1.75, 3.97], [7.78, 10.16, 7.32], [10.69, 4.92, 0.54], [4.25, 2.68, 7.23], [1.63, 2.98, 3.17]], "B": [[8.79, 3.87, 5.6], [2.34, 4.64, 4.66], [2.05, 5.89, 2.27], [0.2, 5.54, 8.54], [3.55, 9.56, 1.12], [2.16, 4.65, 7.26], [8.56, 5.87, 1.86], [10.22, 9.87, 3.62], [8.67, 7.98, 9.73], [6.54, 0.63, 4.93], [3.67, 6.86, 5.3], [6.54, 5.59, 0.55], [6.83, 7.74, 8.21], [2.76, 7.12, 9.05], [4.5, 7.31, 7.45], [9.95, 2.76, 2.0]], "O": [[9.03, 0.02, 0.65], [8.45, 2.48, 8.05], [0.41, 9.05, 0.45], [7.14, 1.82, 4.28], [2.97, 10.58, 0.45], [5.44, 6.9, 3.57], [7.13, 0.27, 8.77], [0.78, 9.7, 4.04], [10.57, 2.63, 3.26], [4.72, 6.92, 6.17], [9.56, 8.66, 8.97], [7.3, 8.52, 7.24], [9.36, 0.16, 7.06], [0.42, 2.05, 7.66], [7.6, 7.27, 9.26], [3.32, 8.22, 0.73], [1.26, 10.39, 8.51], [1.56, 7.65, 9.55], [3.53, 5.5, 4.73], [1.5, 5.78, 0.91], [9.31, 2.52, 5.67], [6.78, 8.97, 2.47], [2.85, 7.82, 5.0], [10.24, 5.48, 9.69], [6.36, 0.69, 1.69], [4.32, 9.75, 2.21], [10.5, 3.23, 0.9], [9.73, 9.01, 2.63], [9.85, 5.63, 1.89], [5.21, 2.68, 5.79], [2.48, 3.27, 4.66], [6.87, 0.38, 6.16], [3.39, 4.2, 7.29], [5.97, 6.82, 1.04], [1.71, 7.3, 2.56], [3.18, 7.52, 7.82], [1.37, 4.81, 8.36], [9.37, 0.12, 4.05], [7.15, 2.32, 10.4], [7.49, 4.09, 5.38], [3.06, 1.5, 7.66], [5.68, 2.67, 8.5], [5.67, 3.97, 3.47], [1.64, 4.9, 3.28], [1.77, 1.81, 9.95], [3.57, 5.69, 2.02], [8.72, 8.07, 0.41], [2.24, 2.04, 1.9], [5.5, 7.41, 8.35], [7.78, 5.23, 0.86], [8.65, 2.27, 2.18], [3.47, 6.25, 9.78], [9.68, 4.86, 5.56], [1.55, 5.09, 5.97], [10.5, 6.33, 7.49], [5.67, 10.64, 4.17], [7.93, 6.61, 2.8], [5.58, 4.82, 10.7], [4.18, 2.28, 0.19], [0.15, 7.13, 4.94]], "Si": [[6.57, 7.41, 2.58], [1.67, 1.23, 8.42], [7.14, 1.85, 8.78], [5.78, 10.25, 2.61], [2.79, 1.53, 0.47], [6.27, 3.19, 4.74], [0.06, 5.96, 5.95], [9.58, 9.29, 1.07], [9.63, 1.7, 7.17]]}}, "density": {"method": "The volume that VASP's r²SCAN+rVV10 gave after the learned potential's quench.", "known_error": "It was 4% from the measured density (root mean square) in 45 oxide glasses and dense films.", "g_per_cm3": 2.31}, "thermal_conductivity": {"method": "Calculated by the harmonic theory of Allen and Feldman, in r²SCAN+rVV10 without spin, by our plane-wave PAW DFT code. That relaxed the cell's atoms again at its volume, to 0.003 eV/Å, and found its force constants by perturbation theory, at 500 eV and Γ. They were interpolated to 4×4×4 wavevectors, with the long-ranged forces of the Born charges. A mode's diffusivity sums its couplings to the others by the heat flux, and we gave that sum's delta function a Gaussian's standard deviation of 1.8 meV, which is four spacings of the lower half of the modes. The modes have Bose–Einstein statistics, and the structure is frozen at every temperature. Anharmonicity, the long free paths of sound waves, any electrons' heat and a film's interfaces are left out.", "known_error": "It usually reads low, and it failed its check on films. For about 55 bulk oxide glasses at room temperature, it gave a median 0.8 of the measured value, and 0.65 to 1.1 for eight in ten. About a quarter of those were measured as diffusivities, which we multiplied by our own heat capacities. For 19 oxide and nitride films the median was 0.8 too, but that range was 0.5 to 1.6, and it predicted the changes between one laboratory's films no better than assuming none. In–Zn and In–Ga–Zn oxides read 0.45 to 0.75, and no oxide of Hf or Zr could be checked. Other temperatures are nearly unchecked, and the cold values can be much lower still, as Si₃N₄'s was at 100 K.", "at_300_k_w_per_m_k": 0.784, "along_x_y_and_z_at_300_k_w_per_m_k": [0.944, 0.631, 0.777], "by_temperature_w_per_m_k": {"100 K": 0.371, "150 K": 0.521, "200 K": 0.633, "250 K": 0.719, "300 K": 0.784, "400 K": 0.875, "500 K": 0.934, "600 K": 0.972}}, "dielectric_response": {"method": "Perturbation theory in r²SCAN+rVV10 by our DFT code, on a shifted 2×2×2 mesh, with the ions' part from the harmonic modes at Γ. One soft mode can dominate that part in a cell.", "known_error": "These weren't themselves checked against measurements. In 356 oxide cells both constants were a median 2% above those of a method in VASP, whose static constant erred by about 25% against measured oxides. That one was 1.6 to 1.8 times too high for five of nine films with much La or Zr, and only 0.4 to 0.6 of the four highest measured constants, those of Nb₂O₅, SrTa₂O₆, LaLuO₃ and a bismuth borate.", "electronic_dielectric_constant": 2.31, "static_dielectric_constant": 4.66, "mean_born_charges_e": {"Al": 2.73, "B": 2.19, "O": -1.6, "Si": 3.15}}, "run_times": ["r²SCAN+rVV10 relaxation, perturbation theory with a field and Allen–Feldman sums in our DFT code (97 atoms): 380 s on 16 vCPUs (AMD EPYC)."]}